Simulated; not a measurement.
{"formula": "RbSb", "space_group": "P2_12_12_1", "property": "an insulator's gap by GW with its levels iterated, and r²SCAN's screening held", "method": {"name": "evGW₀, starting from the crystal as relaxed in r²SCAN+rVV10", "program": "VASP 6.6.1; our DFT code", "as_run": ["evGW₀, by VASP on top of our DFT code's G₀W₀, on the structure that r²SCAN+rVV10 relaxed in our DFT code, without spin–orbit coupling or phonons. The levels in G are iterated, while the orbitals and the screening stay r²SCAN's."], "by_quantity": ["band gap, least direct gap: evGW₀"], "in_general": "The quasiparticle levels are put back into the Green's function until they reproduce themselves, while the orbitals and the screening stay r²SCAN's. That suits s and p semiconductors, and fails where r²SCAN's bands are poor. Spin–orbit coupling and phonons are left out. On nine simple solids it missed measured gaps, with phonons' effect removed, by 0.1 eV on average and 0.4 at worst. Our DFT code calculates the first step and VASP the further cycles. Our own scripts extrapolate the first step in plane waves and k-points, add the cycles' change, and interpolate onto denser bands."}, "notes": ["evGW₀, by VASP on top of our DFT code's G₀W₀, on the structure that r²SCAN+rVV10 relaxed in our DFT code, without spin–orbit coupling or phonons. The levels in G are iterated, while the orbitals and the screening stay r²SCAN's."], "structure": {"cell": {"a": 7.188, "b": 7.288, "c": 12.781}, "sites": [["Rb", "4a", 0.0909, 0.101, 0.4177], ["Rb", "4a", 0.1756, 0.3388, 0.7844], ["Sb", "4a", 0.0891, 0.554, 0.533], ["Sb", "4a", 0.177, 0.1694, 0.1214]], "relaxed_in": "r²SCAN+rVV10", "starting_structure": "a measured one from the Crystallography Open Database"}, "values": {"band_gap_by_evGW₀_in_eV": 1.56, "least_direct_gap_by_evGW₀_in_eV": 1.56}, "notes_on_the_results": {"notes": ["Band gap by evGW₀: 1.56 eV, direct, at Γ.", "Between the two edge states r²SCAN gives a gap of 0.86 eV, one step of GW from it gives 1.44 and evGW₀ gives 1.56.", "One step keeps only the share Z of the correction, 0.73 at the top and 0.76 at the bottom, and iterating the levels restores part of the rest.", "Convergence: the first step is our DFT code's, extrapolated in its k-mesh and basis, with a remainder that is fitted to higher cutoffs in small cells. What the cycles add to it is VASP's, on 4 k-points with the screening cut off at 100 eV. The numerical error is about ±0.08 eV, its largest part from the first step's extrapolations.", "Spin–orbit coupling narrows r²SCAN's gap by 0.03 eV, which isn't included."], "on_the_method": {"caveats": ["The numerical error is about ±0.08 eV, its largest part from the first step's extrapolations."], "uncertainty_of_the_calculation": {"band gap": "0.08 eV"}}}, "run_times": {"this_calculation": ["Our DFT code, G₀W₀@r²SCAN quasiparticle energies with their ground state, 2 runs (16 atoms): 63 s (8 k-points, 1,616 bands, 100 eV screening cutoff) and 3.3 min (2 k-points, 3,342 bands, 165 eV screening cutoff) on 16 vCPUs.", "Our DFT code, G₀W₀@r²SCAN quasiparticle energies with their ground state, 2 runs (16 atoms): 3.5 min (18 k-points, 1,616 bands, 100 eV screening cutoff) and 4.7 min (2 k-points, 6,494 bands, 260 eV screening cutoff) on 60 vCPUs (AMD EPYC).", "Our DFT code, G₀W₀@r²SCAN quasiparticle energies with their ground state, 2 runs (16 atoms, 2 k-points): 56 s (1,616 bands, 100 eV screening cutoff) and 2.0 min (1,756 bands, 105 eV screening cutoff) on 4 vCPUs (Intel Xeon).", "Our DFT code, r²SCAN+rVV10 single point with band energies (16 atoms, 36 k-points, bands at 7 k-points): 16 s on 16 vCPUs (Intel Xeon).", "Our DFT code, r²SCAN+rVV10 single point with band energies (16 atoms, 36 k-points, bands at 1 k-point): 16 s on 4 vCPUs (AMD EPYC).", "Our DFT code, r²SCAN single point, 2 runs (16 atoms): 29 s (18 k-points) and 45 s (72 k-points) on 4 vCPUs (Intel Xeon).", "Our DFT code, r²SCAN single point with band energies (16 atoms, 36 k-points, bands at 72 k-points): 59 s on 16 vCPUs (Intel Xeon).", "Our DFT code, r²SCAN single point with band energies, 2 runs (16 atoms, 36 k-points): 28 s (bands at 2 k-points) and 30 s (bands at 4 k-points) on 4 vCPUs (Intel Xeon).", "Our DFT code, r²SCAN+SOC single point with band energies (16 atoms, 24 k-points, with a search for the band edges over many further k-points): 36 s on 16 vCPUs (AMD EPYC)."]}}